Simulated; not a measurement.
{"title": "A matched pair for the selective deposition of Si: SiH₂Cl₂, with no inhibitor, on H-terminated Ge and on Al₂O₃", "precursor": "SiH₂Cl₂ [dichlorosilane]", "series": ["Selective deposition: SiH₂Cl₂ [dichlorosilane], with no inhibitor, on two surfaces. The first is each member in turn, and the second is amorphous Al₂O₃ with 7.2 OH per nm²"], "method": "Plane-wave PAW DFT, on periodic slabs. Learned potentials quenched any glass and proposed the poses and paths, and r²SCAN+rVV10 refined the lowest, so it gives the structures, bond lengths and charges. The other functionals' energies are single points on those structures, with hybrids only where the slab has a gap. A lower pose or path may exist, and only a few sorts of first reaction were searched.", "known_errors": "Such calculations failed our test of whether they predict a measured selectivity. A kinetic rule, which we fixed beforehand, turned their energies into a call of growth on one surface, on the other, or with no selectivity. It was right for 22 of 50 published cases (44%), where always saying “no selectivity” is right for 25. Of the 25 selective cases it got 6 and had 3 backwards, and it called 9 of the other 25 selective. Where all the functionals agreed it was right for 19 of 38. On 24 further cases it got 11, as does that same guess. This tests the slabs, the energies and that rule together, and says nothing of any one energy's accuracy. The simpler comparisons of rates that are given here weren't tested themselves, and neither they nor the methods' agreement should be read as a forecast of whether or where a film grows. Each surface is one small, ideal patch, which is taken to stay as it is. A rate is that of the most reactive site that was found, however scarce, so a face with few such sites can seem as reactive as one with many. Steps, grain boundaries, dirt, later reactions, the precursor's decomposition in the gas and the growth of nuclei are left out, so a ratio of first steps' rates isn't a film's selectivity. This method's transition states missed our check against measurements: r²SCAN+rVV10 put 18 of 19, mostly of small molecules on silicon and metals, lower against the gas than experiments do, and was off by 0.38 eV on average (76% of their mean size, or 3.7 decades in a rate at 250 °C), and rev-vdW-DF2 by 0.30 eV (59%). A second check judged r²SCAN+rVV10's mean errors by pass marks that we fixed beforehand. Its measurements are mostly of small molecules, and its desorptions mostly of weakly bound ones, near 200 K. The 55 free-energy barriers to desorption from metals were 22% off, mostly too high, which passes, but is no better than guessing one value for all (rev-vdW-DF2 was 30% off, mostly too low, and misses). Without Au and Ag r²SCAN+rVV10's error is 32%, which would miss. The 31 on bare oxides and graphite were 18% off, which passes (rev-vdW-DF2 was 29% off, and misses). The 20 prefactors of desorption were 1.5 decades off, mostly too high, which only just passes, but is no better than guessing one value for all. The 16 free-energy barriers to a first reaction on metals were 26% off, mostly too low, which misses (rev-vdW-DF2 was 26% off, mostly too low, and misses). The 14 free-energy barriers to a layer's decomposition on metals were 51% off, mostly too high, which misses, and is no better than guessing one value for all (rev-vdW-DF2 was 50% off, and misses). The worst was four times too high, in a perfect layer that left its fragments no free site, and 3 more layers gave no value. The 10 chances that a precursor reacts at a collision were 4.2 decades off, too high in 8, which misses, and is no better than guessing one value for all (rev-vdW-DF2 was 4.0 decades off, too high in 8, and misses). About half of those references are our estimates from the dose that saturates a face, whereas the calculation is for its best site. The 12 chances that H₂ or CH₄ reacts at a collision with a metal were 1.6 decades off, too high in 12, which passes (rev-vdW-DF2 was 1.0 decades off, too high in 10, and passes). The 43 full layers' densities were 27% off, which misses. On metals the outcome was right for 42 of 43 molecules that react on heating, and 18 of 27 that leave whole, which misses. Another 5 of its slowest cases hadn't ended. No rate was checked for a precursor of Mo, Ru or Hf, on a native oxide, or for any precursor on a layer. Our H-terminated Ge(100) is taken to keep all its H, but a dimer's loss of H₂ costs only 1.3 eV on average in r²SCAN+rVV10. So a hot face has some bare dimers, whose reactions are left out, and can outweigh those that are given. The Al₂O₃ slab isn't in its lowest form. The values here count from the slab as it was prepared, unless they say otherwise.", "definitions": "Energies are electronic ones, in eV, with no zero-point term. A binding energy, a top and a reaction energy count from the surface and the molecule apart, and are negative where they lie lower. A reaction's top is its highest saddle, or what stands in for one, and its products may lie higher still. Its barrier is that top above the whole molecule's bound state, as it's given. No barrier was searched between that state and the gas or a path's start, so the desorption barrier is taken as the binding's size. A reaction's values are those of the site where its path was followed, and its product may lie lower at another. A table of the fastest reaction's rates takes each method's own fastest at each temperature. A star marks what is bound to the surface, and ·H a molecule or ligand that has taken up a hydrogen.", "rates": {"about": "Rates are by transition-state theory, from each named method's energies on r²SCAN+rVV10's structures, with a value for each temperature. The spread is the range of the methods' logarithms. rev-vdW-DF2 and optB88-vdW are close kin, so their agreement shows little. Gases are ideal, with their translation, rigid rotation, symmetry number and spin. Calculated vibrations are r²SCAN+rVV10's harmonic ones, of the whole molecule and of the surface's light atoms that it engages. A small imaginary one counts as real, and any under 50 cm⁻¹ is raised to that. Estimated vibrations come from a rule of ours, which turns a gas's rigid motions into soft vibrations and is fitted to calculated ones, so their prefactors are only typical ones. On 919 calculated states, most of them outside that fit, it misses the free energy's thermal part by 12% on average (about 13-fold in a rate at 280 °C), and by far more with bulky ligands, so it's shifted to match a like calculated state where there is one. Every site is taken to cover 0.2 nm², to match the calculated one, to ignore its neighbours and to trap each molecule that strikes it while it's empty. Desorption follows from that by detailed balance. “At once” marks a constant over kT/h, about 10¹³ s⁻¹, where this theory fails and no spread is given. A reaction's rate is how fast an unreacted site is converted for good, if that were its only reaction. A product can fall back until its by-product leaves, or until a further step uses it up, which is assumed to take a second. Only the time that a site spends unreacted is counted, so a rate can exceed that step's. The rate includes the wait for a molecule, so it can't exceed the collisions, and methods that all reach that limit may still differ on the barrier. Tunnelling, other conformers and a weakly bound molecule's free gliding are left out, so the spread isn't the whole error. These are single steps on an ideal face, and not rates of growth.", "celsius": [400, 500, 600], "pressures_Pa": {"precursor": 10}}, "surfaces": {"H-terminated Ge": {"is": "Ge(100)-(2×1), with one H on each dimer atom", "slab's_band_edges_from_the_vacuum_eV": {"r²SCAN+rVV10": {"highest_filled": -4.93, "lowest_empty": -3.54}, "HSE06-D3(BJ)": {"highest_filled": -5.11, "lowest_empty": -3.32}}}, "Al₂O₃": {"is": "amorphous Al₂O₃ with 7.2 OH per nm²", "note": "This is one patch of 1.1 nm² of one glass, whose sites differ from each other and from other patches'.", "slab's_band_edges_from_the_vacuum_eV": {"r²SCAN+rVV10": {"highest_filled": -6.72, "lowest_empty": -2.14}, "HSE06-D3(BJ)": {"highest_filled": -7.6, "lowest_empty": -1.92}}}}, "precursor_on_the_clean_surfaces": {"H-terminated Ge": {"cell": "1.28 nm², 80 atoms before the gas, 2×2 k-points and 510 eV", "whole_molecule": {"held_by": "no bond or hydrogen bond, going by distances", "shortest_distances_Å": {"its Si to the face's H": 2.96}, "binding_energy_eV": {"r²SCAN+rVV10": -0.3, "rev-vdW-DF2": -0.25, "optB88-vdW": -0.37, "HSE06-D3(BJ)": -0.44, "ωB97M-V": -0.41, "spread": "0.19 eV (63%)"}, "vibrations": "calculated", "desorption": {"log10_rate_constant_per_second": {"r²SCAN+rVV10": ["at once", "at once", "at once"], "rev-vdW-DF2": ["at once", "at once", "at once"], "optB88-vdW": ["at once", "at once", "at once"], "HSE06-D3(BJ)": ["at once", "at once", "at once"], "ωB97M-V": ["at once", "at once", "at once"]}}}, "fastest_reaction_by_r²SCAN+rVV10_at_500_C": {"equation": "Ge–H* + SiH₂Cl₂ → Ge–Cl* + SiH₃Cl", "sort": "a swap of its Cl for the hydrogen of the face's Ge–H", "lengths_at_its_top_Å": {"Ge–H, parting": 1.86, "Ge–Cl, forming": 2.73, "Si–H, forming": 1.54}, "barrier_eV": {"r²SCAN+rVV10": 1.35, "rev-vdW-DF2": 1.16, "optB88-vdW": 1.16, "HSE06-D3(BJ)": 1.34, "ωB97M-V": 1.56, "spread": "0.40 eV (30%)"}, "top_eV": {"r²SCAN+rVV10": 1.05, "rev-vdW-DF2": 0.9, "optB88-vdW": 0.78, "HSE06-D3(BJ)": 0.9, "ωB97M-V": 1.15, "spread": "0.37 eV (35%)"}, "reaction_energy_with_the_by_product_in_the_gas_eV": {"r²SCAN+rVV10": 0.17, "rev-vdW-DF2": 0.09, "optB88-vdW": 0.04, "HSE06-D3(BJ)": 0.11, "ωB97M-V": 0.18, "spread": "0.14 eV (82%)"}, "desorption_barrier_of_the_by_product_eV": {"r²SCAN+rVV10": 0.28, "rev-vdW-DF2": 0.26, "optB88-vdW": 0.34, "HSE06-D3(BJ)": 0.38, "ωB97M-V": 0.34, "spread": "0.12 eV (43%)"}, "vibrations": "calculated", "log10_prefactor_per_second_at_500_C": 12.3}, "log10_rate_of_the_fastest_reaction_per_site_per_second": {"r²SCAN+rVV10": [-7.7, -6.6, -5.7], "rev-vdW-DF2": [-6.6, -5.6, -4.8], "optB88-vdW": [-5.7, -4.8, -4.2], "HSE06-D3(BJ)": [-6.6, -5.6, -4.8], "ωB97M-V": [-8.5, -7.2, -6.3], "spread": [2.8, 2.4, 2.1]}, "other_reactions": [{"equation": "Ge–H* + SiH₂Cl₂ → Ge–SiH₂Cl* + HCl", "r²SCAN+rVV10": {"top_eV": 1.38, "reaction_energy_with_the_by_product_in_the_gas_eV": 0.52}}]}, "Al₂O₃": {"cell": "1.11 nm², 111 atoms before the gas, 1×1 k-points and 540 eV", "doubts": ["Some of these results are doubtful; see the notes after them."], "whole_molecule": {"held_by": "1 bond between its Si and the face's O and 1 hydrogen bond between its Cl and the face's H", "shortest_distances_Å": {"its Si to the face's O": 1.87, "its Cl to the face's H": 2.15}, "its_most_stretched_bond": "Si–Cl, by 13%", "bader_charge_of_the_bound_molecule_e": 0.02, "binding_energy_eV": {"r²SCAN+rVV10": -1.11, "rev-vdW-DF2": -0.94, "optB88-vdW": -1.08, "HSE06-D3(BJ)": -1.24, "ωB97M-V": -1.15, "spread": "0.30 eV (27%)"}, "vibrations": "calculated", "desorption": {"log10_prefactor_per_second_at_500_C": 17.1, "log10_rate_constant_per_second": {"r²SCAN+rVV10": [10.2, 11.1, 11.8], "rev-vdW-DF2": [11.5, 12.2, 12.8], "optB88-vdW": [10.5, 11.4, 12.0], "HSE06-D3(BJ)": [9.3, 10.3, 11.1], "ωB97M-V": [10.0, 10.9, 11.6], "spread": [2.2, 1.9, 1.7]}}}, "fastest_reaction_by_r²SCAN+rVV10_at_500_C": {"equation": "O–H* + SiH₂Cl₂ → O–SiH₂Cl* + HCl", "doubts": ["Some of these results are doubtful; see the notes after them."], "sort": "exchange of its Cl with the face's O–H", "lengths_at_its_top_Å": {"O–H, parting": 0.98, "Si–Cl, parting": 2.28, "H–Cl, forming": 2.23, "Si–O, forming": 1.77}, "barrier_eV": {"r²SCAN+rVV10": 0.46, "rev-vdW-DF2": 0.47, "optB88-vdW": 0.47, "HSE06-D3(BJ)": 0.46, "ωB97M-V": 0.47, "spread": "0.01 eV (2%)"}, "top_eV": {"r²SCAN+rVV10": -0.65, "rev-vdW-DF2": -0.47, "optB88-vdW": -0.61, "HSE06-D3(BJ)": -0.78, "ωB97M-V": -0.68, "spread": "0.31 eV (48%)"}, "reaction_energy_with_the_by_product_in_the_gas_eV": {"r²SCAN+rVV10": -0.76, "rev-vdW-DF2": -0.67, "optB88-vdW": -0.77, "HSE06-D3(BJ)": -0.82, "ωB97M-V": -0.79, "spread": "0.15 eV (20%)"}, "desorption_barrier_of_the_by_product_eV": {"r²SCAN+rVV10": 0.47, "rev-vdW-DF2": 0.43, "optB88-vdW": 0.5, "HSE06-D3(BJ)": 0.48, "ωB97M-V": 0.45, "spread": "0.07 eV (15%)"}, "vibrations": "calculated", "log10_prefactor_per_second_at_500_C": 12.4, "notes_on_the_results": {"doubts": ["An approximate top stands in for its transition state, so its rate is rough.", "Its saddle is DFT's version of a proposed path's top, and wasn't joined to the reactants and the product, so a higher one may lie on the way."]}}, "log10_rate_of_the_fastest_reaction_per_site_per_second": {"r²SCAN+rVV10": [2.9, 2.5, 2.1], "rev-vdW-DF2": [1.6, 1.3, 1.1], "optB88-vdW": [2.6, 2.2, 1.9], "HSE06-D3(BJ)": [3.8, 3.3, 2.9], "ωB97M-V": [3.1, 2.7, 2.3], "spread": [2.2, 2.0, 1.8]}, "other_reactions": [{"equation": "SiH₂Cl₂ → SiH₂Cl* + Cl*, with one of the face's OH pulled off it and onto the Si, so that the unit has no bond to the face", "doubts": ["Some of these results are doubtful; see the notes after them."], "r²SCAN+rVV10": {"top_eV": -0.6, "reaction_energy_eV": -0.98}, "notes_on_the_results": {"doubts": ["At 500 °C its product mostly falls back.", "Its product is a neutral SiH₃OCl with no bond to the face, which could desorb. That wasn't calculated, so its rate isn't that of anything's staying, and leaves out any escape before that product falls back."]}}], "notes_on_the_results": {"doubts": ["One of the face's protons moved to, or well towards, another atom under the bound molecule. The binding includes that, and no barrier to it was searched for."]}}}, "comparison": {"about": "These are calculated steps on ideal slabs, and no forecast of whether or where a film grows, even where the methods agree. A rule that we built on such steps called 22 of 50 published cases of selective deposition rightly (44%), where always saying “no selectivity” gets 25. What follows comes from the same states as the rates above. The precursor's uptake is how often an empty site gains it for at least a second. Where the bound molecule stays that long, every collision is assumed to count, less any that a calculated saddle before that state turns back. Otherwise it's the collisions times the chance of its likeliest reaction that leaves its central atom there. It has a range where a product can fall back or carry that atom off, or where the whole molecule, if it ignored its neighbours, would fill most sites but leaves within a second, as the further step that uses that state up takes a second or no time. Where r²SCAN+rVV10 has a by-product leave within that second, its calculated exit is the further step, and gives no range.", "log10_of_the_precursor's_uptake_on_H-terminated Ge_over_that_on_Al₂O₃": {"r²SCAN+rVV10": ["-12.7 to -10.6", "-10.8 to -9.0", "-9.4 to -7.8"], "rev-vdW-DF2": ["-10.5 to -8.2", "-8.9 to -6.9", "-7.7 to -5.9"], "optB88-vdW": ["-11.0 to -8.4", "-9.3 to -7.0", "-8.0 to -6.0"], "HSE06-D3(BJ)": ["-12.5 to -10.3", "-10.8 to -8.9", "-9.4 to -7.7"], "ωB97M-V": ["-14.3 to -11.6", "-12.2 to -9.9", "-10.6 to -8.5"], "spread": [3.8, 3.3, 2.9]}, "at_500_C": "By r²SCAN+rVV10, on H-terminated Ge the precursor is taken up by reacting (Ge–H* + SiH₂Cl₂ → Ge–SiH₂Cl* + HCl), at about 10^-8 s⁻¹, or at about 10^-7 s⁻¹ if the product of another path (Ge–H* + SiH₂Cl₂ → Ge–Cl* + SiH₃Cl), which can fall back or desorb, is used up at once. On H-terminated Ge every H is taken to stay, but some may leave as H₂ at this temperature, and the uptake at the freed atoms, which is left out, could be far faster and so overturn any lead of the other face's. On Al₂O₃ the precursor is taken up by reacting (O–H* + SiH₂Cl₂ → O–SiH₂Cl* + HCl), at very roughly 10^2 s⁻¹. On Al₂O₃ the top is approximate, so the rate is rough. On Al₂O₃ part of that reaction's way has no calculated top, so the rate may be too high. Its calculated uptake is at least tenfold faster on Al₂O₃ by all 5 methods."}, "run_times": {"about": "Measured hours of all the calculations that this pair draws on, most of which other records share. A card is a GPU.", "programs": ["dft", "dft", "PET-MAD-S 1.6.0", "simple-dftd3 1.7"], "r²SCAN+rVV10": {"core_hours": 106.73}, "rev-vdW-DF2": {"core_hours": 12.97}, "optB88-vdW": {"core_hours": 11.18}, "HSE06-D3(BJ)": {"core_hours": 52.22}, "ωB97M-V": {"core_hours": 151.78, "card_hours": 0.01}, "searches, and other runs": {"core_hours": 167.93, "card_hours": 0.19}}}